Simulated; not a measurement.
{"property": "adsorption energy", "adsorbate": "Hf(OtBu)4", "adsorbate_name": "tetrakis(tert-butoxo)hafnium", "adsorbate_formula": "C16H36HfO4", "surface": "W(110), with half a layer of O in threefold hollows (2×1)", "series": ["Adsorption of compounds of Hf on W(110), with half a layer of O in threefold hollows (2×1), changing the ligands", "Adsorption of Hf(OtBu)4 on metals with adsorbed O, changing the metal, with its usual cover of O"], "definition": "The energy of the slab with one adsorbate, less those of the relaxed clean slab and the free adsorbate, so that a negative one means binding. It has no zero-point, thermal or spin–orbit term.", "method": "Plane-wave PAW DFT, with a dipole correction and Gaussian smearing of 0.2 eV, extrapolated to none. r²SCAN+rVV10 relaxed the slabs at a cutoff of 570 eV with a shifted 2×2 mesh, and their energies are single points with a shifted 3×3 mesh. rev-vdW-DF2 and vdW-DF2 each relaxed the lowest structure and its references again, with no search of its own (so a looser form may be lower in it) and with the slab scaled to its own lattice, at 510 eV (570 for vdW-DF2). The free adsorbate is in a box, at Γ with 0.01 eV of smearing, relaxed from a conformer that the learned potential OrbMol chose. The DFT code's cutoffs are the middle of a smooth edge, and its single points have its search for lower electronic states. The slab's runs have no spin.", "slab": "The slab was cut from the bulk crystal, with 4 atomic layers. The lowest 2 are held at the bulk's places. Its pattern was then repeated in a wider cell. Its cell has 96 W and 12 O, and one adsorbate on one side, which is 0.59 per nm².", "search": "The learned potential PET-MAD with D3 and another learned potential proposed poses from 240 starts and 48 further moves. DFT took a few steps in 10 trials, and went on to relax 6. The search was for the whole molecule, and didn't look for its reactions, whose products may lie much lower. Starts were put in contact, so a barrier may lie between the gas and a structure here.", "known_errors": "This sort of face wasn't checked against measurements. On others r²SCAN+rVV10 mostly bound small adsorbates too strongly, with mean errors of 23% for atoms, radicals and CO on bare metals, 31% for other molecules there and 41% on bare conducting compounds. Against the RPA on its own structures, on Cu, Ru, Mo and TiN, r²SCAN+rVV10 bound molecules more strongly by 0.42 eV on average (44%, in 38 cases), and atoms and radicals by 0.45 eV (12%, in 17). rev-vdW-DF2 did so by 21% and 13%. In 70 random cases, two searches that were at least as thorough as this one differed by over 0.05 eV in five (by up to 1.2 eV, or about 50%), and in a sixth only one of them found a minimum with the molecule whole. So a lower structure is missed in a few per cent or more. In 25 cases, 1.3 to 2 times the area moved the energy by 0.02 eV on average (1%), and 0.19 at most. On ten metallic faces two more held layers moved CO's and O's energies by 0.06 eV on average (2%), and by 0.13 at most.", "adsorption_energy_eV": {"r²SCAN+rVV10": -1.44, "rev-vdW-DF2": -0.89, "vdW-DF2": null}, "why_null": {"vdW-DF2": "It didn't keep this form in that functional. It is split into C12H27HfO3 (bonded to the surface's O) and C4H9O (bonded to the surface's W). Within the adsorbate 1 Hf–O bond opened."}, "agreement": "The 2 functionals agree on the sign. They span 0.55 eV, or 38% of r²SCAN+rVV10's value.", "lower_product_from_another_start": {"about": "So in r²SCAN+rVV10 the whole adsorbate is at best metastable. The barrier to this wasn't calculated and may be high, and other products may lie lower.", "binding": "It is split into C12H27HfO3 (bonded to the surface's O) and C4H9O (bonded to the surface's W). Within the adsorbate 1 Hf–O bond opened.", "energy_from_the_same_zero_eV": {"r²SCAN+rVV10": -1.99, "rev-vdW-DF2": -1.6, "vdW-DF2": -1.38}}, "log10_of_the_desorption_rate_per_s": {"about": "Only an estimate, which takes the binding energy for the barrier. Its prefactor of 1e16 per second is assumed, and could be off by two or three powers of ten. Each 0.1 eV of error in the energy is about another, and r²SCAN+rVV10 mostly binds too strongly, so the true rate is probably higher, and may lie outside the range. A reaction may come first.", "150 °C": {"r²SCAN+rVV10": -1, "range_over_the_functionals": [-1, 5]}, "300 °C": {"r²SCAN+rVV10": 3, "range_over_the_functionals": [3, 8]}}, "in_r²SCAN+rVV10": {"geometry": {"about": "A bond here is a distance within 0.4 Å of the sum of two covalent radii, or 0.3 Å with H.", "binding": "Its Hf is bonded to 1 O of the surface; 1 of its O is bonded to 1 W of the surface.", "bonds_to_the_surface": {"adsorbate Hf (which had bonds to 4 O) to surface O (which had bonds to 3 W)": {"ang": [2.12], "bond_index_ICOBI": [0.47]}, "adsorbate O (which had bonds to 1 C and 1 Hf) to surface W (which had 2 O among its neighbours)": {"ang": [2.3], "bond_index_ICOBI": [0.36]}}, "height_of_its_lowest_O_over_the_outermost_O_ang": 1.4, "its_most_changed_bonds_free_and_adsorbed_ang": {"Hf–O": [[1.919, 2.239], [1.919, 1.967], [1.919, 1.931], [1.92, 1.921]], "C–O": [[1.41, 1.473], [1.412, 1.426], [1.412, 1.422], [1.412, 1.42]], "C–C": [[1.526, 1.51], [1.526, 1.536], [1.526, 1.52], [1.526, 1.522]]}, "angles_free_and_adsorbed_deg": {"at its bonded O": [[172.1], [116.7]]}, "largest_move_in_the_slab_but_for_H_ang": {"W": 0.3}, "shortest_distance_to_its_periodic_images_ang": 3.29}, "parts_of_the_energy_eV": {"straining_the_slab": 0.66, "straining_the_adsorbate": 2.23, "between_its_periodic_images_without_the_slab": -0.04, "joining_the_two_in_those_shapes": -4.29}, "rVV10's_term_within_the_whole_eV": -1.65, "bader_charges_e": {"net_on_the_adsorbate's_atoms": 0.07, "at_its_closest_bonds_before_and_after": {"adsorbate Hf (which had bonds to 4 O)": [2.64, 2.68], "surface O (which had bonds to 3 W)": [-1.14, -1.27], "adsorbate O (which had bonds to 1 C and 1 Hf)": [-1.27, -1.18], "surface W (which had 2 O among its neighbours)": [0.65, 0.85]}}, "dipole_of_the_free_adsorbate_debye": 0.23, "work_function_clean_and_covered_eV": [5.13, 4.31], "d_band_centre_of_the_clean_site_from_the_fermi_level_eV": {"W": -0.11}, "other_relaxed_structures": [{"binding": "Its H is near enough to the surface's W for a long or partial bond.", "closest_bonds": ["adsorbate H (which had bonds to 1 C) to surface W (which had 1 O among its neighbours), 2.63 Å"], "energy_from_the_same_zero_eV": -1.25}], "structure": {"about": "In Å, from the slab's nearest atom, with z along the outward normal.", "cell_ang": [[13.78, 0.0, 0.0], [-3.989, 12.308, 0.0], [0.0, 0.0, 32.0]], "adsorbate": ["Hf -0.04 0.01 2.12", "C -3.85 -0.48 2.43", "C -3.05 0.35 3.43", "C -3.02 -0.32 4.80", "C -3.66 1.75 3.54", "O -1.73 0.48 2.95", "H -4.88 -0.64 2.77", "H -3.89 0.05 1.47", "H -3.37 -1.44 2.26", "H -2.61 -1.33 4.71", "H -4.02 -0.39 5.22", "H -2.39 0.25 5.48", "H -3.08 2.38 4.21", "H -4.68 1.69 3.92", "H -3.69 2.22 2.56", "C 3.62 -1.40 2.92", "C 2.99 -0.13 3.48", "C 3.72 1.09 2.94", "C 3.03 -0.14 5.01", "O 1.63 -0.06 3.07", "H 3.54 -1.39 1.83", "H 4.67 -1.45 3.19", "H 3.12 -2.29 3.29", "H 4.79 1.01 3.10", "H 3.55 1.18 1.86", "H 3.37 2.01 3.41", "H 2.55 0.76 5.41", "H 2.51 -1.01 5.41", "H 4.06 -0.15 5.36", "C 0.73 -4.03 2.13", "C -0.29 -3.12 2.79", "C -1.66 -3.79 2.83", "C 0.16 -2.78 4.21", "O -0.39 -1.92 2.01", "H 0.85 -4.97 2.68", "H 0.39 -4.30 1.12", "H 1.70 -3.54 2.03", "H -2.03 -3.98 1.82", "H -2.38 -3.16 3.35", "H -1.59 -4.75 3.36", "H 0.19 -3.69 4.82", "H 1.16 -2.34 4.20", "H -0.53 -2.08 4.67", "C 0.27 2.66 3.71", "C 0.25 3.18 2.27", "C 1.46 4.06 2.10", "C -1.03 3.99 2.08", "O 0.31 2.07 1.30", "H 0.26 3.53 4.37", "H -0.60 2.05 3.95", "H 1.18 2.10 3.91", "H 1.45 4.58 1.15", "H 2.38 3.48 2.17", "H 1.47 4.84 2.87", "H -1.02 4.51 1.11", "H -1.09 4.76 2.84", "H -1.91 3.36 2.12"], "nearest_atoms_of_the_slab": ["O 0.00 0.00 0.00", "O 1.49 6.33 -0.12", "O 3.33 4.26 -0.11", "O -3.26 -3.98 -0.11", "W -0.07 1.93 -0.96", "O -1.95 2.17 -0.09", "W -1.96 3.90 -1.23", "O 1.85 -1.91 -0.11", "W 0.80 -3.23 -1.28", "W 0.43 5.01 -1.30", "O 5.10 2.19 -0.10", "O -1.43 -6.01 -0.10", "O -5.07 -1.92 -0.11", "O -3.62 4.25 -0.11", "O 3.64 -3.97 -0.10", "W 2.29 2.95 -1.27", "W -5.22 -0.20 -1.25", "W -2.81 0.86 -1.30", "W -1.60 -4.31 -1.26", "W 0.22 -6.36 -1.26", "W 3.49 -2.25 -1.25", "W 4.07 0.88 -1.29", "W 3.13 5.96 -1.26", "O -6.88 0.13 -0.09", "W 2.62 -5.27 -1.30", "W -1.04 -1.21 -1.32", "W -3.42 -2.26 -1.26", "W 1.67 -0.20 -1.23"]}}, "as_the_other_functionals_relaxed_it": {"rev-vdW-DF2": {"lattice_longer_by_percent": 0.3, "bond_from_its_Hf_to_O_ang": 2.14}}, "orbital_levels_from_the_vacuum_eV": {"about": "An empty level within 1.2 eV of the vacuum is left out.", "r²SCAN+rVV10": {"free_adsorbate": {"highest_filled": -6.15}}}, "runs_below": "They are those on the slab with its adsorbate, and any that ran out of memory. The references' had like inputs, and are left out with their warnings. The first steps were stopped after six on purpose, which the DFT code can call a failure.", "run_times": ["relaxations with a learned potential, and not DFT (165 atoms): 63 s on one shared H100.", "search for poses with the learned potential PET-MAD-S 1.6.0 and D3 (165 atoms): 3,009 s on 16 vCPUs (AMD EPYC).", "r²SCAN+rVV10 first steps from several poses in the DFT code, 3 runs (165 atoms): 808 to 6,280 s each on 16 vCPUs (AMD EPYC, Intel Xeon).", "r²SCAN+rVV10 relaxation, 6 runs (165 atoms): 347 to 1,427 s each on 16 vCPUs (AMD EPYC, Intel Xeon).", "r²SCAN+rVV10 single point, 3 runs (165 atoms): 367 to 993 s each on 32 vCPUs (AMD EPYC, Intel Xeon).", "rev-vdW-DF2 relaxation, 2 runs (165 atoms): 887 to 1,090 s each on 16 vCPUs (AMD EPYC, Intel Xeon).", "rev-vdW-DF2 single point, 2 runs (165 atoms): 103 to 110 s each on 32 vCPUs (AMD EPYC).", "vdW-DF2 relaxation, 2 runs (165 atoms): 2,258 to 4,677 s each on 16 vCPUs (Intel Xeon).", "vdW-DF2 single point, 2 runs (165 atoms): 136 to 480 s each on 32 vCPUs (AMD EPYC, Intel Xeon).", "run in the DFT code that needed more memory: 52 s on 8 vCPUs (AMD EPYC)."]}